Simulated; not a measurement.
{"formula": "LiUSn2S5", "space_group": "Cmc2_1", "property": "Mössbauer parameters", "of": {"nucleus": "119Sn"}, "method": {"name": "r²SCAN+rVV10", "program": "dft", "known_error": "In our tests its isomer shifts missed 27 measured ones by 0.12 mm/s on average, and its splittings were typically a quarter off, and too large for tin(II)."}, "notes": ["The parameters are for atoms at rest. Velocities are for the γ ray of 23.87 keV. The splitting has the sign of eQVzz, for the excited level's tabulated quadrupole moment Q of −132 mb (Stone, IAEA, INDC(NDS)-0833, 2021). A site's number counts its element's sites in the structure's order.", "The hyperfine field rests on the calculated magnetic order, leaves out its orbital and dipolar parts, and isn't given as a value. At Sb in Pd₂MnSb it was 15% too large (Phys. Rev. C 13, OSTI 7362589).", "The isomer shift is against CaSnO₃ or SnO₂, from the density at the nucleus by a straight line that is fitted to the measured shifts of 27 sites. How well it ranks similar crystals hasn't been tested.", "Spin–orbit coupling is left out, which can move the gradients at and beside U and Sn. In our tests it moved some heavy elements' by next to nothing, and Bi's in Bi₂Se₃ by over half.", "The gradients are those of the magnetic state, whose order, uneven filling of the orbitals or slight distortion can give a site a gradient or an asymmetry that the structure's symmetry forbids.", "The remaining notes are on the crystal's structure and ground state.", "A partly filled 5f shell has several states in r²SCAN, and a calculation can end in one that is up to 0.1 eV per atom above the lowest, with another gap and another ranking of the magnetic orders.", "The ground state's moments on uranium are the spins alone, without the orbital moments that spin–orbit coupling brings. The real moments on uranium, and their order, may be quite different, or they may vanish.", "r²SCAN puts the filled 5f levels of uranium too high and the empty ones too low, so the real gap may be much wider than r²SCAN's.", "The ground state's band edges weren't searched for again with spin–orbit coupling, so its gap with that may be too wide. The ground state's two gaps alone don't show whether spin–orbit coupling has inverted the bands.", "r²SCAN+rVV10 can choose the wrong magnetic order, or give one to a crystal that really has none."], "structure": {"cell": {"a": 3.973, "b": 17.21, "c": 12.738}, "sites": [["Li", "4a", 0, 0.0546, 0], ["U", "4a", 0, 0.2848, 0.4298], ["Sn", "4a", 0, 0.3952, 0.8073], ["Sn", "4a", 0, 0.4057, 0.1795], ["S", "4a", 0, 0.0044, 0.175], ["S", "4a", 0, 0.1322, 0.4459], ["S", "4a", 0, 0.1978, 0.0595], ["S", "4a", 0, 0.2353, 0.7932], ["S", "4a", 0, 0.4334, 0.3916]], "relaxed_in": "r²SCAN+rVV10", "starting_structure": "a calculated one from the Alexandria database"}, "values": {"sites": {"Sn1": {"isomer_shift_mm_per_s": 3.71, "quadrupole_splitting_mm_per_s": -0.64, "Vzz_1e21_V_per_m2": 7.37, "asymmetry": 0.51, "Vzz_axis": "at 81° to its shortest bond (to S)", "contact_hyperfine_field_T": null}, "Sn2": {"isomer_shift_mm_per_s": 3.41, "quadrupole_splitting_mm_per_s": -1.35, "Vzz_1e21_V_per_m2": 15.1, "asymmetry": 0.72, "Vzz_axis": "at 79° to its shortest bond (to S)", "contact_hyperfine_field_T": null}}, "mean_isomer_shift_mm_per_s": 3.56}, "ground_state": {"method": "r²SCAN+rVV10", "program": "dft", "energy_above_hull_meV_per_atom": 81, "magnetic_order": "antiferromagnetic"}, "notes_on_the_results": {"notes": ["At Sn1 the calculation gives a contact hyperfine field of size 3.2 T.", "At Sn2 the calculation gives a contact hyperfine field of size 8.4 T.", "By Löwdin's projections, Sn1's valence shell holds 1.86 s and 1.60 p electrons, of which the p orbital along the axis of Vzz holds 0.49 electrons, and the two across it 0.55 each on average; Sn2's valence shell holds 1.81 s and 1.69 p electrons, of which the p orbital along the axis of Vzz holds 0.47 electrons, and the two across it 0.61 each on average. These counts move charge from anions to cations, so they compare only between sites with like neighbours, and to about 0.03 electron. In our tests an imbalance of under 0.2 electron followed the gradient poorly. In a few test crystals an s electron was worth about +3.6 mm/s of shift, and a p electron −0.4."]}, "run_times": {"this_property": ["r²SCAN+rVV10 single point with electric field gradients (36 atoms, 120 k-points, spin-polarised): 11 min on 16 vCPUs (Intel Xeon).", "r²SCAN+rVV10 single point (36 atoms, 120 k-points, spin-polarised): 11 min on 16 vCPUs (Intel Xeon).", "Together these used 5.8 vCPU-hours."]}}